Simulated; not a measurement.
{"formula": "La2Rh2Zn", "space_group": "P4/mbm", "property": "optical response and colour of a metal", "method": {"name": "r²SCAN", "program": "dft", "known_error": "In our tests on 21 metals, its reflectance near 633 nm missed the measured one by 4 percentage points in the median, but by 19 to 28 in copper, TiN and AuAl₂, and in an earlier test by 38 in VN."}, "notes": ["The spectrum is that of independent particles, without local fields or spin–orbit coupling. The free electrons' damping isn't calculated, but taken as 0.1 eV. The transitions between bands are smeared by 0.1 eV, and their lifetimes, which would smooth peaks and dips, are left out.", "A reflectance is a flat surface's at normal incidence, and the colour is that of its mirror reflection in daylight. They and ε are means over polarisations. The film is free-standing and has that mean ε, and the sunlight is AM1.5G. The sphere is far smaller than the wavelength, and a value for a range is a mean over photon energy. The dip is the lowest clear local minimum from 390 to 750 nm, and its place is only rough.", "r²SCAN misplaces the f levels of La, so the transitions from or to them are unreliable.", "The lowest plasmon is taken as the first energy at which ε₁ rises through zero with an ε₂ under 2, or under 5 if that zero is sharp. The strongest peak of energy loss can lie far higher. Over 8 eV ε₁ often grazes zero, so the plasmon can be many eV wide, and another zero could have counted. Its energy hasn't been tested against measurement."], "caution": "The crystal's structure or ground state is in some doubt; see the notes after the results.", "structure": {"cell": {"a": 7.435, "c": 4.007}, "sites": [["La", "4g", 0.1723, 0.6723, 0], ["Rh", "4h", 0.3605, 0.8605, 0.5], ["Zn", "2b", 0, 0, 0.5]], "relaxed_in": "r²SCAN", "starting_structure": "a calculated one from the Alexandria database"}, "values": {"unscreened_plasma_energy_of_free_electrons_eV": 2.9, "least_unscreened_plasma_energy_over_polarisations_eV": 2.49, "polarisation_of_plasmon_and_onset": "along c", "lowest_plasmon_eV": 11.56, "interband_onset_eV": null, "reflectance_percent": {"450 nm": 52, "550 nm": 59, "633 nm": 55, "650 nm": 55}, "permittivity_at_633_nm": {"ε1": 1.2, "ε2": 23}, "dip_in_reflectance": {"wavelength_nm": 630, "reflectance_percent": 55}, "interband_ε2": {"0.5 eV": 81, "0.75 eV": 44, "1 eV": 33, "1.25 eV": 33, "1.5 eV": 32, "2 eV": 23, "3 eV": 14, "5 eV": 8.3}, "colour_CIELAB": {"L*": 80, "a*": -4, "b*": 4, "C*": 6}, "sunlight_absorbed_by_an_opaque_piece_percent": 41, "daylight_through_a_10_nm_film_percent": 19, "width_of_hyperbolic_range_eV": 0.0, "absorption_of_a_small_sphere_in_water_um2_per_um3": {"400 to 700 nm": 15, "700 to 1350 nm": 4.3}, "mean_interband_ε2_from_800_to_2500_nm": 41}, "ground_state": {"method": "r²SCAN", "program": "dft", "energy_above_hull_meV_per_atom": 113, "magnetic_order": "none"}, "notes_on_the_results": {"notes": ["The free electrons' plasma energy is 2.90 eV (2.5 across c and 3.6 along c). The plasmon is given for light polarised along c, where the crystal conducts best. That polarisation's ε₁ first rises through zero at 0.80 eV, but with an ε₂ of 29 that is too damped to count as a plasmon. The lowest zero that is sharp, or has little loss, is the plasmon at 11.56 eV.", "For light polarised along c, the ε₂ of the transitions between bands is already over 1 at 0.3 eV, the lowest energy that is looked at, so no onset is given. A clear window, in which it stays under 1 just above the plasmon, is looked for only where the plasmon lies under 5 eV.", "The absorption of a small sphere of it in water has no strong, clear peak between 0.5 and 5 eV, but rises to 67 μm² per μm³ by 5 eV. The sphere's plasmon needs ε₁ near −3.5 and a small ε₂.", "From 1.39 eV to 1.92 eV, ε₁ is negative for one polarisation and positive for another, and that is the widest of several such stretches. But to count as hyperbolic it has to be larger in size than ε₂ in both, and no such range is 0.05 eV wide. Within that stretch it comes nearest at 1.65 eV, where ε is −4.1 + 28i across c and 5.1 + 35i along c.", "The remaining notes are on the crystal's structure and ground state.", "Another structure of this formula, one from Alexandria in space group C2/c, lies 92 meV per atom below the crystal."]}, "run_times": {"this_property": ["r²SCAN single point with independent-particle optics (10 atoms, 252 k-points, 63-point k-mesh for the optics, 203 bands, k·p interpolation between the k-points): 91 s on 4 vCPUs (Intel Xeon)."]}}